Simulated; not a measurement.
{"formula": "LaNi3Al2", "space_group": "P6/mmm", "property": "orbital make-up of the electronic states", "method": {"name": "r²SCAN, with Löwdin's projections of the states", "program": "our DFT code", "known_error": "In our tests on 61 crystals, our DFT code and VASP agreed within 0.05 eV on a centre and 1 point on a share nine times in ten, but another choice of orbitals often changes a share by 10 to 60% of itself, and typically moves a centre by 0.1 eV, or by 0.3 for an early metal's d and 0.7 for a metal's p."}, "notes": ["Our DFT code projects the states on free atoms' orbitals, made orthogonal by Löwdin's method, and our own script averages over energy, so counts and shares are approximate.", "A shell's centre is the mean energy of the middle 80% of its filled states, over all its element's atoms, and its marks are the means around their 10% and 90% points. Its count includes its share of the bonds, so a formally empty shell has one too.", "Energies are from the Fermi level, and states are counted down to −12 eV, or −17 for La 5d and Al 3p. A shell may have gaps between its marks, so its centre is a mean and needn't be a level. Weight in a distant band can pull a mark far out, and the centre too.", "Densities of states are of both spins, and are converged to about 5%, except beside narrow peaks and in dips. Those at the Fermi level are averaged over about 0.1 eV, so beside a steep edge they take in its tail.", "The rest of the states lies in shells that aren't named, such as most elements' outer s, or in no orbital, as between the atoms. Most metals' empty p shells aren't projected on, so their neighbours' counts and shares take in part of that weight.", "The d shell of La is wide enough to take in part of the neighbours' states, so its weight in the filled states and at the Fermi level can be too high.", "The f shell of La is empty in the free atom, so its count is mixed in from other states, and its weight in the filled states and at the Fermi level depends much on the projection."], "values": {"filled_shells": {"La 5d": {"electrons_per_atom": 2.4, "centre_eV": -2.69, "lower_mark_eV": -6.3, "upper_mark_eV": -0.4}, "La 4f": {"electrons_per_atom": 0.2, "centre_eV": -1.96, "lower_mark_eV": -4.1, "upper_mark_eV": -0.4}, "Ni 3d": {"electrons_per_atom": 8.9, "centre_eV": -2.11, "lower_mark_eV": -3.3, "upper_mark_eV": -1.2}, "Al 3p": {"electrons_per_atom": 2.3, "centre_eV": -3.41, "lower_mark_eV": -7.1, "upper_mark_eV": -0.8}}, "states_at_the_fermi_level_per_eV_per_atom": 0.54, "mean_states_per_eV_per_atom_in_ranges_from_the_fermi_level": {"−1.5 to 0 eV": 0.84, "−0.3 to 0 eV": 0.5, "0 to 0.3 eV": 0.71, "0 to 1.5 eV": 0.59}, "shares_at_the_fermi_level_percent": {"Ni 3d": 40, "La 5d": 22, "Al 3p": 17, "La 4f": 2, "the rest": 19}, "states_at_the_fermi_level_per_eV_per_atom_of_its_element": {"La 5d": 0.7, "La 4f": 0.06, "Ni 3d": 0.43, "Al 3p": 0.27}}, "structure": {"cell": {"a": 5.357, "c": 3.775}, "sites": [["La", "1a", 0, 0, 0], ["Ni", "3g", 0.5, 0, 0.5], ["Al", "2c", "1/3", "2/3", 0]], "relaxed_in": "r²SCAN", "starting_structure": "a calculated one from the Alexandria database"}, "ground_state": {"method": "r²SCAN", "program": "our DFT code", "energy_above_hull_meV_per_atom": 47, "magnetic_order": "none"}, "notes_on_the_results": {"notes": ["Within 1.5 eV of the Fermi level the density of states, per eV and atom and averaged over about 0.1 eV, is highest (3.01) at the lower end of that range. Within 1.5 eV of the Fermi level it is lowest (0.25) at +1.30 eV."]}, "run_times": {"this_property": ["Our DFT code, r²SCAN single point with density of states (6 atoms, 640 k-points, 3,332-point k-mesh for the density of states): 20 s on 4 vCPUs (AMD EPYC)."]}}